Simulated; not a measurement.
{"formula": "LaNi5Sn2", "space_group": "Immm", "property": "electric field gradients and quadrupole couplings", "method": {"name": "r²SCAN", "program": "our DFT code", "known_error": "In our tests on 74 crystals, 83 quadrupole couplings of various elements lay typically 10% from the measured ones, and within 25% four times in five, though small ones can be far off."}, "notes": ["The gradients are for atoms at rest. Vzz is the tensor's principal value of largest size. A coupling is the size of eQVzz/h, for the isotope's tabulated quadrupole moment Q (Stone, IAEA, INDC(NDS)-0833, 2021). A site's number counts its element's sites in the structure's order.", "Spin–orbit coupling is left out, which can move the gradients at and beside Sn. In our tests it moved some heavy elements' by next to nothing, and Bi's in Bi₂Se₃ by over half."], "caution": "Some of these results are doubtful; see the notes after them.", "structure": {"cell": {"a": 3.919, "b": 6.438, "c": 10.516}, "sites": [["La", "2a", 0, 0, 0], ["Ni", "2d", 0.5, 0, 0.5], ["Ni", "8l", 0, 0.1836, 0.3856], ["Sn", "4j", 0.5, 0, 0.2611]], "relaxed_in": "r²SCAN", "starting_structure": "a guess, made by putting other elements into a known structure and scaling its cell"}, "values": {"sites": {"La": {"Vzz_1e21_V_per_m2": -10.4, "asymmetry": 0.93, "Vzz_axis": "along a", "isotope": "139La", "quadrupole_coupling_size_MHz": 52.0, "highest_NQR_line_MHz": 10.1}, "Ni1": {"Vzz_1e21_V_per_m2": 1.28, "asymmetry": 0.77, "isotope": "61Ni", "quadrupole_coupling_size_MHz": 5.0, "highest_NQR_line_MHz": 2.73}, "Ni2": {"Vzz_1e21_V_per_m2": -1.12, "asymmetry": 0.77, "isotope": "61Ni", "quadrupole_coupling_size_MHz": 4.37, "highest_NQR_line_MHz": 2.39}, "Sn": {"Vzz_1e21_V_per_m2": -13.1, "asymmetry": 0.3}}}, "ground_state": {"method": "r²SCAN", "program": "our DFT code", "energy_above_hull_meV_per_atom": 148, "magnetic_order": "none"}, "notes_on_the_results": {"notes": ["The gradient at Ni1 and Ni2 is less sure than the known error says. In our repeats of gradients over 0.3 × 10²¹ V/m² that passed our other checks, our DFT code's and VASP's sizes differed by over a quarter at 17 of 48 sites of Ni and 12 of 44 of Ir, against 4% of all others.", "At Ni1, Ni2 and Sn, a coarser mesh of k-points may change the gradient by up to a quarter, or by 0.04 × 10²¹ V/m² where it is small.", "Where the asymmetry is near 1, Vzz's sign and axis say little."]}, "run_times": {"this_property": ["Our DFT code, r²SCAN single point with electric field gradients, 2 runs (8 atoms): 16 s (1,536 k-points) and 23 s (3,072 k-points) on 16 vCPUs (AMD EPYC)."]}}